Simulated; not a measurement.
{"formula": "CaMgSi", "space_group": "Pnma", "property": "point defect", "of": {"defect": "Li on Ca's site"}, "method": {"name": "r²SCAN supercell at one k-point, searched from several starting structures in PBEsol, corrected for its size, and set against HSE06's band edges", "program": "VASP 6.6.1, with our DFT code for the band edges and the permittivity, and pydefect 0.10.1 for the correction", "known_error": "Twenty-four acceptors' levels were 0.26 eV from measured ones on average, and mostly too deep; formation energies were 0.5 eV off for Schottky and Frenkel pairs, nearly all in halides, and a like calculation of neutral oxygen vacancies was 0.8 eV off."}, "notes": ["Only the nearest neighbours are listed, so longer bonds may be left out."], "caution": "Some of these results are doubtful; see the notes after them.", "values": {"host_band_gap_eV": 0.29, "stable_charges": [0, -1], "transition_levels": [{"charges": "0/-1", "above_valence_band_eV": 0.01, "below_conduction_band_eV": 0.29, "kind": "shallow acceptor"}], "formation_energy_with_fermi_level_at_valence_band_top_eV": {"0": 0.4, "-1": 0.4}, "formation_energy_with_fermi_level_in_mid_gap_eV": 0.26, "growth_for_these_energies": {"favours_the_defect": "most", "chemical_potentials_from_elements_at_0_K_eV": {"Li": -0.35, "Ca": -1.12}, "in_equilibrium_with": ["solid Mg₂Si from the Materials Project", "solid LiCaSi₂ from the Materials Project", "solid Li₂MgSi from the Materials Project"]}}, "structure": {"cell": {"a": 7.473, "b": 4.426, "c": 8.272}, "sites": [["Ca", "4c", 0.0189, 0.25, 0.1811], ["Mg", "4c", 0.1435, 0.25, 0.5639], ["Si", "4c", 0.271, 0.25, 0.8861]], "relaxed_in": "r²SCAN", "starting_structure": "a measured one from the Crystallography Open Database"}, "ground_state": {"method": "r²SCAN", "program": "our DFT code", "energy_above_hull_meV_per_atom": 0, "magnetic_order": "none"}, "notes_on_the_results": {"notes": ["Charges from +1 to −1 were calculated, in a supercell of 48 atoms whose images lie 11.1 Å apart. There, at one mean-value k-point, away from Γ, VASP relaxed six defect structures with PBEsol, and then, with r²SCAN, the best at each charge that the defect held. A relaxation stops, often at its first step in the second functional, once it is predicted to gain under 4 meV more in the first or 8 meV in the second, and that gain is counted. One that runs out of steps may have up to 50 meV left. The size correction (after Kumagai and Oba) uses a static permittivity of 24 to 28 by axis, from our DFT code's perturbation theory with r²SCAN. That functional gives this crystal a direct gap of only 0.18 eV, so the permittivity is a rough one, from a coarse k-mesh that avoids the points of high symmetry.", "Aligned by the mean electrostatic potential, HSE06's valence-band top lies 0.13 eV below r²SCAN's, and its conduction-band bottom 0.01 eV above r²SCAN's, whose gap is 0.16 eV with the supercell's settings. Unless it is said below, a deep level stays put while those edges move, so its depth changes by that edge's shift.", "The level (0/−1) is shallow: no deeper state of its hole was found by a search that began in PBEsol, and a hydrogen-like model with a calculated band mass of 0.32 free-electron masses binds it by under 0.01 eV.", "At a charge of −1, it has 5 Si at 2.95 to 3.28 Å, 6 Mg at 3.28 to 3.41 Å and 2 Ca at 3.58 Å, where Ca had 5 Si at 3.08 to 3.20 Å, 6 Mg at 3.29 to 3.49 Å and 2 Ca at 3.74 Å.", "The remaining notes are on the crystal's structure and ground state.", "Learned potentials relaxed some other structures of this formula and put them higher, and DFT didn't calculate them, so one may still be lower.", "In r²SCAN, a gap as narrow as this crystal's is often half the real one, or less."]}, "run_times": {"this_property": ["Our DFT code, r²SCAN single point (12 atoms, 45 k-points): 5 s on 4 vCPUs (AMD EPYC).", "Our DFT code, HSE06 single point with band energies, 3 runs (12 atoms, 54 k-points): from 68 s (bands at 2 k-points) to 87 s (bands at 4 k-points) on 16 vCPUs (AMD EPYC), summing to 3.8 min.", "Our DFT code, r²SCAN single point with band energies (12 atoms, 72 k-points, bands at 4 k-points): 8 s on 4 vCPUs (AMD EPYC).", "Our DFT code, r²SCAN DFPT permittivity and Born charges with their ground state (12 atoms, 45 k-points): 84 s on 16 vCPUs (AMD EPYC).", "Our DFT code, r²SCAN DFPT Γ-point phonons with their ground state (12 atoms, 45 k-points): 5.2 min on 16 vCPUs (AMD EPYC).", "pydefect, finite-size charge corrections, 5 runs: 2 to 3 s each on 4 vCPUs, summing to 11 s.", "Its runs, timed or not, include those on the perfect crystal, and any on an element, but not those behind its hull of competing phases."]}}